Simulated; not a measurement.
{"formula": "C8H24La2O20P4", "space_group": "P-1", "property": "spin–orbit splittings at the band edges", "method": {"name": "r²SCAN with spin–orbit coupling", "program": "dft", "known_error": "In our tests on 11 semiconductors with no atom heavier than tellurium, r²SCAN's split-off energies were typically 5% under the measured ones (in Carrier and Wei, arXiv:cond-mat/0403409), while its gaps are usually too narrow, and its spin splittings have had only one test against measurement (Sakano et al., arXiv:1205.3005)."}, "notes": ["The bands, and so the gap, were made self-consistent with spin–orbit coupling, with no atom moved.", "The crystal has an inversion, which with time reversal keeps every level twofold, so no band's spins are split.", "Coordinates of k are in the reciprocal axes of the conventional cell.", "The remaining notes are on the crystal's structure and ground state.", "The gap in r²SCAN+rVV10 is typically 20 to 30% too narrow, by our tests."], "values": {"r²SCAN_gap_without_the_coupling_eV": 4.54, "r²SCAN_gap_with_the_coupling_eV": 4.54, "valence_top_at": "Γ", "conduction_bottom_at": "zone-boundary point k = (0, 0.5, −0.5)", "valence_spin_splitting_meV": 0, "valence_spin_splitting_coefficient_α_eV_Å": 0, "conduction_spin_splitting_meV": 0, "conduction_spin_splitting_coefficient_α_eV_Å": 0}, "structure": {"cell": {"a": 6.216, "b": 9.733, "c": 10.36, "alpha": 98.67, "beta": 103.69, "gamma": 108.49}, "sites": [["La", "2i", 0.2371, 0.0268, 0.339], ["H", "2i", 0.0905, 0.6762, 0.7957], ["H", "2i", 0.1078, 0.3627, 0.343], ["H", "2i", 0.2155, 0.2271, 0.1024], ["H", "2i", 0.092, 0.5179, 0.6603], ["H", "2i", 0.0902, 0.3351, 0.8599], ["H", "2i", 0.1604, 0.4918, 0.0863], ["H", "2i", 0.2708, 0.9152, 0.8729], ["H", "2i", 0.2548, 0.7746, 0.5237], ["H", "2i", 0.3188, 0.8512, 1.0043], ["H", "2i", 0.4178, 0.1626, 0.1171], ["H", "2i", 0.3477, 0.6655, 0.5978], ["H", "2i", 0.4087, 0.6355, 0.2983], ["C", "2i", 0.2708, 0.4065, 0.9205], ["C", "2i", 0.3096, 0.4957, 0.0482], ["C", "2i", 0.4311, 0.3169, 0.7321], ["C", "2i", 0.4616, 0.41, 0.8701], ["P", "2i", 0.1826, 0.3139, 0.5961], ["P", "2i", 0.4073, 0.1255, 0.733], ["O", "2i", 0.0356, 0.4095, 0.2761], ["O", "2i", 0.0475, 0.7793, 0.3819], ["O", "2i", 0.1903, 0.0487, 0.7763], ["O", "2i", 0.2075, 0.2598, 0.4572], ["O", "2i", 0.1993, 0.4793, 0.6102], ["O", "2i", 0.2669, 0.1527, 0.1375], ["O", "2i", 0.3051, 0.8328, 0.9055], ["O", "2i", 0.3617, 0.8747, 0.1735], ["O", "2i", 0.3672, 0.7699, 0.6058], ["O", "2i", 0.388, 0.0534, 0.5861]], "relaxed_in": "r²SCAN+rVV10", "starting_structure": "a measured one from the Crystallography Open Database"}, "ground_state": {"method": "r²SCAN+rVV10", "program": "dft", "energy_above_hull_meV_per_atom": 81, "magnetic_order": "none"}, "notes_on_the_results": {"notes": ["Without the coupling, neither edge is a threefold level that lies clear of the other bands, so no split-off energy is given."]}, "run_times": {"this_property": ["r²SCAN single point, 2 runs (58 atoms): 11 s (24 k-points) and 24 s (72 k-points) on 16 vCPUs (AMD EPYC).", "r²SCAN single point with band energies, 2 runs (58 atoms, 24 k-points): 17 s (bands at 14 k-points) and 37 s (bands at 84 k-points) on 16 vCPUs (AMD EPYC).", "r²SCAN+SOC single point with band energies (58 atoms, 24 k-points, with a search for the band edges over many further k-points): 26 s on 16 vCPUs (AMD EPYC).", "Together these used 31 vCPU-minutes."]}}